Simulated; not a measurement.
{"formula": "Sr2RuO4", "space_group": "I4/mmm", "property": "sound speeds, the Debye temperature, and rough estimates of the thermal conductivity", "method": {"name": "Christoffel's equation for sound, starting from the crystal as relaxed in RPBE", "program": "dft", "run_in": "RPBE", "by_quantity": ["Debye temperature, longitudinal speed of sound, transverse speed of sound: RPBE, from the elastic constants"], "in_general": "The elastic constants, from strained cells in the ground state's own method, give the speeds and the Debye temperature. Cahill's model gives the conductivity of a glass, and Slack's formula a rough one for the crystal, with no scattering calculated and the anharmonicity guessed from Poisson's ratio. In our test on 51 measured crystals, with r²SCAN's elastic constants, Slack's was typically off by a factor of 2.6, either way. The ground state's own program gives the stresses. Our own scripts fit the elastic constants to them, and apply the published formulas.", "caveats": ["The ground state's runs didn't search the filling of the open d or f shell, so a state of lower energy, perhaps with a gap, may have been missed."]}, "values": {"longitudinal_sound_speed_of_a_polycrystal_in_km/s": 5.95, "shear_sound_speed_of_a_polycrystal_in_km/s": 3.29, "Debye_mean_of_the_sound_speeds_in_km/s": 3.67, "highest_sound_speed_in_any_direction_in_km/s": 6.26, "lowest_sound_speed_in_any_direction_in_km/s": 3.01, "acoustic_impedance_of_a_polycrystal_in_MRayl": 33.6, "Debye_temperature_from_the_elastic_constants_in_K": 449, "least_lattice_thermal_conductivity_at_300_K_by_Cahill's_model_in_W/(m_K)": 1.02, "lattice_thermal_conductivity_at_300_K_by_Slack's_formula_in_W/(m_K)": null}, "structure": {"cell": {"a": 3.925, "c": 13.012}, "sites": [["Sr", "4e", 0, 0, 0.3526], ["Ru", "2a", 0, 0, 0], ["O", "4c", 0, 0.5, 0], ["O", "4e", 0, 0, 0.162]], "relaxed_in": "RPBE", "starting_structure": "a measured one from the Crystallography Open Database"}, "notes_on_the_results": {"notes": ["Sound, from the elastic constants by the DFT code's RPBE: in a polycrystal 5.95 km/s lengthwise and 3.29 in shear, from a bulk modulus of 118 GPa, a shear modulus of 61.2 GPa and a density of 5.64 g/cm³. Its acoustic impedance is 33.6 MRayl.", "The three waves' speeds in km/s are 6.26, 3.22 and 3.01 along a; 5.85, 3.22 and 3.22 along c. Over all directions they range from 3.01 to 6.26.", "Debye temperature: 449 K, from a mean speed of 3.67 km/s, which is over the single crystal's directions and weights the slowest waves most.", "Cahill's model gives 1.02 W/(m K) at 300 K for the conductivity that its lattice would have as a glass, which is roughly the least that it could have.", "In RPBE it is a metal, whose electrons carry and scatter heat, so Slack's estimate is left out."]}, "run_times": {"this_calculation": ["RPBE relaxation in a fixed cell for the elastic constants, 13 runs (28 atoms, 252 k-points, spin-polarised): from 2.8 min (6 steps) to 9.1 min (8 steps) on 16 vCPUs, summing to 64 min."]}}